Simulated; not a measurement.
{"formula": "MnB4O7", "space_group": "Cmcm", "property": "lattice thermal conductivity", "of": {"temperature_K": 600}, "method": {"name": "the phonons' Boltzmann equation with three-phonon, four-phonon and isotope scattering but none by spins, and wave-like tunnelling between branches, on forces from r²SCAN+U", "program": "The DFT code, phono3py 4.13 and FourPhonon 1.3, with our own scripts for the force constants", "known_error": "In our test of r²SCAN near 300 K on 44 crystals that are bonded in three dimensions, it lay typically 13% above single crystals' measured values and 50% above polycrystals', and one in ten was off by a factor of 2. None of those was a metal or a magnet, or held hydrogen."}, "notes": ["The crystal is taken as perfectly ordered, and any mixing of its elements on one kind of site, as in a solid solution, would usually lower the conductivity, and greatly if their masses differ widely.", "The conductivity is a mean over directions, for the perfect lattice as it is at 0 K, whether or not that survives to this temperature.", "The force constants were fitted to the forces in 30 randomly displaced supercells, with Born charges found by perturbation theory with PBEsol+U, on the crystal as relaxed in that, with a U of 3.9 eV on Mn.", "The strongest bonds set the cubic forces' share, which says little of a loosely held atom.", "The carriers' medians are weighted by the heat that each mode carries, and that of the free path needn't be the product of the other two. These medians follow whichever modes still carry the heat, so more scattering can raise them.", "Branches are counted from the lowest at each wavevector.", "The phonons' mesh has 294 wavevectors, and a listed mode's share of the heat is that of all its equivalent wavevectors together. The modes nearest Γ also stand for the longer waves that the mesh misses, so their shares, and those of the lowest frequencies, depend on the mesh.", "Tunnelling between branches is in the conductivity, and is left out of the shares of the heat and of the medians.", "The grains' walls are taken to scatter every phonon. The values by axis within one grain have the bulk crystal's tunnelling.", "An element's sites are numbered in the order in which the structure lists them.", "The heat capacity and the diffusivity too are the vibrations' alone.", "Wavevectors q are in the reciprocal axes of the conventional cell.", "The remaining notes are on the crystal's structure and ground state.", "A real form can lie above another if it is made at high pressure or temperature. DFT can also misrank two forms, as r²SCAN puts rutile above anatase, and hcp Co above bcc.", "In our tests on oxides of divalent Mn or Ni, the gap in r²SCAN with a U was mostly too narrow, by up to 1.8 eV.", "r²SCAN+U can choose the wrong magnetic order, or give one to a crystal that really has none."], "values": {"conductivity_W_per_m_K": 10, "conductivity_by_axis_W_per_m_K": {"a": 10, "b": 10, "c": 11}, "isotopically_pure_conductivity_W_per_m_K": 11, "conductivity_in_100_nm_grains_W_per_m_K": 7.5, "conductivity_by_axis_within_one_100_nm_grain_W_per_m_K": {"a": 7.4, "b": 6.9, "c": 8.1}, "frequency_below_which_heat_is_carried_in_100_nm_grains_cm-1": {"50%": 134, "90%": 594}, "percent_of_heat_by_the_lowest_three_branches_in_100_nm_grains": 63, "lattice_thermal_diffusivity_mm2_per_s": 2.5, "isochoric_heat_capacity_MJ_per_m3_K": 4.24, "heat_carriers": {"median_free_path_nm": 35, "median_speed_km_per_s": 5.2, "median_lifetime_ps": 6.1, "percent_of_heat_capacity_that_carries_half_the_heat": 0.49}, "frequency_below_which_heat_is_carried_cm-1": {"50%": 116, "90%": 466}, "percent_of_heat_by_frequency_cm-1": {"0 to 100": 40, "100 to 200": 36, "200 to 300": 8, "300 to 400": 5, "400 to 500": 2, "500 to 600": 2, "600 to 700": 2, "700 to 800": 1, "over 800": 4}, "percent_of_heat_by_branch": {"1": 26, "2": 28, "3": 20, "4": 0, "5": 0, "6": 0, "7 to 72": 24}, "modes_that_carry_the_most_heat": [{"branch": 2, "at": "q = (0, 1/7, 0)", "equivalent_wavevectors": 2, "frequency_cm-1": 45, "speed_km_per_s": 6.2, "lifetime_ps": 51, "percent_of_heat": 4.2}, {"branch": 3, "at": "q = (1/3, 0, 0)", "equivalent_wavevectors": 2, "frequency_cm-1": 106, "speed_km_per_s": 9.8, "lifetime_ps": 11, "percent_of_heat": 3.7}, {"branch": 1, "at": "q = (1/3, 1/7, 0)", "equivalent_wavevectors": 4, "frequency_cm-1": 68, "speed_km_per_s": 5.3, "lifetime_ps": 23, "percent_of_heat": 3.5}, {"branch": 2, "at": "q = (0, 0, 1/7)", "equivalent_wavevectors": 2, "frequency_cm-1": 58, "speed_km_per_s": 6.1, "lifetime_ps": 29, "percent_of_heat": 3.4}, {"branch": 3, "at": "q = (0, 1/7, 0)", "equivalent_wavevectors": 2, "frequency_cm-1": 69, "speed_km_per_s": 9.4, "lifetime_ps": 16, "percent_of_heat": 3.2}, {"branch": 3, "at": "q = (1/3, 1/7, 0)", "equivalent_wavevectors": 4, "frequency_cm-1": 122, "speed_km_per_s": 8.9, "lifetime_ps": 6.2, "percent_of_heat": 2.7}, {"branch": 3, "at": "q = (0, 1/7, 1/7)", "equivalent_wavevectors": 4, "frequency_cm-1": 116, "speed_km_per_s": 9.0, "lifetime_ps": 6.4, "percent_of_heat": 2.6}, {"branch": 2, "at": "q = (1/3, 1/7, 1/7)", "equivalent_wavevectors": 8, "frequency_cm-1": 90, "speed_km_per_s": 5.2, "lifetime_ps": 9.8, "percent_of_heat": 2.6}], "heat_capacity_weighted_anharmonic_linewidth_percent_of_frequency": 2.0, "cubic_forces_at_classical_thermal_displacements_percent_of_harmonic": 14, "four_phonon_percent_of_heat_carrying_phonons_scattering": 6, "tunnelling_percent_of_conductivity": 11}, "structure": {"cell": {"a": 10.888, "b": 6.65, "c": 5.191}, "sites": [["Mn", "4c", 0, 0.2223, 0.25], ["B", "8e", 0.293, 0, 0], ["B", "8g", 0.1194, 0.7966, 0.25], ["O", "4c", 0, 0.9015, 0.25], ["O", "8g", 0.2156, 0.9737, 0.25], ["O", "16h", 0.1331, 0.3223, 0.5234]], "relaxed_in": "r²SCAN+U (U = 1.7 eV on Mn)", "starting_structure": "a calculated one from the Materials Project"}, "ground_state": {"method": "r²SCAN+U", "program": "dft", "energy_above_hull_meV_per_atom": 31, "magnetic_order": "antiferromagnetic"}, "notes_on_the_results": {"notes": ["The forces are those of the antiferromagnetic state that was calculated, at 0 K. Its spins then have less symmetry than the crystal, so the fit averages the force constants over their domains, and misses the harmonic forces by 0.3%. Heat that the spins carry is left out, and so is their scattering of phonons. That scattering would lower the lattice's part, above all where the spins are disordered. In our test at 300 K, MnF₂, MnO and MnTe, and NiO and Fe₂O₃ with a U, came out at 0.7 to 1.4 times their measured conductivities, but Cr₂O₃ at 3.4 times.", "The conductivity would be 6% higher without four-phonon scattering, and unchanged in the relaxation-time approximation.", "Our own correction for the longest sound waves, which phono3py's mesh samples poorly, gives 15% of the conductivity.", "Tunnelling isn't calculated again for the mean values without four-phonon scattering, with one isotope of each element and in grains, but is held at 1.2 W/(m K).", "By the fitted force constants, the lowest optical mode at Γ is 165 cm⁻¹, moving the atoms mostly along a, with 73% of its kinetic energy on Mn and 22% on O (16% on O3); and the lowest mode of the waves that double the cell, at the zone-boundary point q = (1, 0, 0), is 136 cm⁻¹, with 61% of its kinetic energy on O (37% on O3 and 22% on O2), 21% on B (13% on B1) and 18% on Mn.", "A separate calculation of its harmonic spectrum, by frozen waves, found no imaginary mode at its own wavevectors.", "The remaining notes are on the crystal's structure and ground state.", "The crystal lies 31 meV per atom above another structure of this formula, one from the Materials Project in space group Pbca."]}, "run_times": {"this_property": ["Drawing of randomly displaced supercells: 4 s on 4 vCPUs (Intel Xeon).", "r²SCAN+U single point, 34 runs (spin-polarised): from 16 s (144 atoms, 2 k-points) to 1.8 min (240 atoms, 6 k-points) on 16 vCPUs (AMD EPYC), summing to 22 min.", "PBEsol+U single point, 2 runs (48 atoms, spin-polarised): 9 s (32 k-points) and 22 s (108 k-points) on 16 vCPUs (AMD EPYC).", "PBEsol+U relaxation (48 atoms, 32 k-points, spin-polarised, 5 steps): 17 s on 16 vCPUs (AMD EPYC).", "PBEsol+U single point with band energies, 2 runs (48 atoms, 108 k-points, spin-polarised): 35 s (bands at 30 k-points) and 43 s (bands at 45 k-points) on 16 vCPUs (AMD EPYC).", "PBEsol+U DFPT permittivity and Born charges with their ground state (48 atoms, 30 k-points, spin-polarised): 8.2 min on 16 vCPUs (AMD EPYC).", "phono3py and FourPhonon, phonon Boltzmann transport with three-phonon scattering and randomly sampled four-phonon processes, after a fit of force constants to given forces (24 atoms, 294 three-phonon q-points): 5.9 min on 16 vCPUs (AMD EPYC).", "Together these used 10 vCPU-hours."]}}